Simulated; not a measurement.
{"material": "amorphous Sc₀.₈Zr₀.₂O₁.₆ on monolayer WSe₂", "family": "amorphous insulators on monolayer channels", "design": {"channel": "WSe2", "host": "Sc", "guest": "Zr", "share": 0.2, "nitrogen": 0}, "what": "one periodic stack of amorphous Sc₀.₈Zr₀.₂O₁.₆ and monolayer WSe₂, with two interfaces", "formula": "Sc40W12Zr10H8O84Se24", "method": "A stack is periodic, with one perfect trigonal prismatic sheet of 12 formula units between the two faces of a film of the insulator. The film was melted and quenched alone by the learned potential PET-MAD, with every mass set to 25 u, and four hydrogens on each face, which extra anions balance (two H₂O in an oxide). Restraints kept it within 21 Å, the anions apart, and each hydrogen on an anion near its face. That potential, with D3's dispersion, laid the sheet on the film and set the stack's height. Then r²SCAN+rVV10 relaxed its atoms for up to about eight steps at Γ, and r²SCAN at one other k-point lined up the sheet and the film's middle by the potentials at their atoms. The insulator's edges are medians over 6 cells of the glass alone, which PET-MAD quenched and r²SCAN relaxed. They are from PBE0 with 1/ε∞ of exact exchange, in one snapshot of PET-MAD's zero-point and 300 K vibrations. The sheet is cut from the 2H crystal, as r²SCAN+rVV10 relaxes that. Its edges are the free sheet's in HSE06, each moved as spin–orbit coupling moves r²SCAN's. The code is our DFT code, but for the crystal, the spin–orbit shifts and the glass's ε∞, which are VASP's.", "check_against_measurements": {"summary": "This method failed its check, against 20 barriers for holes by photoemission on MoS₂ and WS₂ of one or more layers. A change of insulator was 1.31 eV off (root mean square), where 0.5 was allowed and predicting no change gives 1.28. The values were 1.0 eV off, and the worst, one each of TiO₂ and ZnO, 2.5 eV. Three changes of channel on silica were 0.95 eV off, against 0.57. Six conduction edges by internal photoemission were from 0.4 eV too low to 1.4 eV too high. These figures are from before hydrogen was tethered to the anions in the melt. The channel's gap, which the barrier for electrons subtracts, is unchecked, as are the density, the permittivity and the bonds.", "properties": {}}, "caveats": ["The barriers rest on the dipoles of the film's faces, which the potential and the assumed amount of hydrogen set, and the standard errors leave that out. The potential feels no long-range field, and nothing keeps a film unpolarised. So a stack's barriers are for the film's middle, between faces whose own can differ by 2 eV. An insulator that is grown on a sheet may meet it quite differently, and its screening of the sheet's gap isn't included.", "A stack has a gap if r²SCAN gives it over 0.3 eV at its one k-point. The others are averaged in, and the mean is unsound if they are the majority.", "By our own rule, a cell is partly crystallised if its cations' strongest Bragg peak is over half a perfect crystal's. Glassy ones have 0.15 to 0.4 of it, and some lie between.", "The hybrid's gaps of these glasses can miss those of real films by about 2 eV either way. Silica's is 9.9 eV against a measured 8.9 (Afanas'ev and Stesmans, 2000).", "The quick quench leaves defects in some films, such as molecules of water, or silicon with under four anions."], "this_stack": {"electron_barrier_ev": 1.74, "hole_barrier_ev": 2.246, "r2scan_gap_at_one_k_point_ev": 2.246}, "mean_of_all_stacks": {"electron_barrier_ev": 1.737, "hole_barrier_ev": 2.249, "percent_with_a_gap": 100.0}, "partly_crystallised": false, "strongest_bragg_peak_of_the_cations": 0.2, "closest_pair_across_without_hydrogen": {"atoms": "Se–O", "angstrom": 2.94}, "hydrogens_on_no_anion": 0, "quench_ps": 14.7, "structure_from_learned_potential": {"lattice_angstrom": [[11.424, 0.0, 0.0], [-5.712, 9.894, 0.0], [0.0, 0.0, 23.9]], "sites_fractional": [["W", 0.2136, 0.6912, 0.0569], ["Se", 0.88, 0.3574, 0.987], ["Se", 0.8816, 0.3591, 0.1258], ["W", 0.3793, 0.0243, 0.0571], ["Se", 0.047, 0.6906, 0.9872], ["Se", 0.046, 0.6912, 0.1261], ["W", 0.2116, 0.1912, 0.0574], ["Se", 0.879, 0.8568, 0.9865], ["Se", 0.8798, 0.8572, 0.125], ["W", 0.3795, 0.5232, 0.0569], ["Se", 0.0465, 0.1911, 0.9868], ["Se", 0.0443, 0.1905, 0.1265], ["W", 0.5452, 0.8564, 0.0564], ["Se", 0.2146, 0.5248, 0.9878], ["Se", 0.2134, 0.5244, 0.1264], ["W", 0.5462, 0.3576, 0.0574], ["Se", 0.2129, 0.0254, 0.9877], ["Se", 0.2117, 0.0238, 0.1266], ["W", 0.7124, 0.6897, 0.0563], ["Se", 0.3793, 0.3558, 0.9877], ["Se", 0.3788, 0.357, 0.1271], ["W", 0.8795, 0.0242, 0.0562], ["Se", 0.5454, 0.6897, 0.9868], ["Se", 0.5458, 0.6898, 0.1258], ["W", 0.7139, 0.1914, 0.0572], ["Se", 0.3793, 0.8584, 0.9871], ["Se", 0.3796, 0.8578, 0.1265], ["W", 0.8797, 0.5244, 0.0565], ["Se", 0.5473, 0.1912, 0.9882], ["Se", 0.5461, 0.1906, 0.1263], ["W", 0.046, 0.8575, 0.0563], ["Se", 0.7122, 0.5229, 0.987], ["Se", 0.7135, 0.5247, 0.1266], ["W", 0.0474, 0.358, 0.0566], ["Se", 0.7122, 0.0241, 0.9871], ["Se", 0.7123, 0.0229, 0.1255], ["O", 0.9961, 0.7144, 0.537], ["O", 0.7441, 0.2034, 0.4483], ["O", 0.8876, 0.0221, 0.7418], ["Sc", 0.7108, 0.8416, 0.7405], ["Sc", 0.9206, 0.7678, 0.6469], ["O", 0.0974, 0.9317, 0.6229], ["Sc", 0.966, 0.7797, 0.334], ["O", 0.2396, 0.3589, 0.5132], ["O", 0.6236, 0.6154, 0.5388], ["Sc", 0.2201, 0.1961, 0.4726], ["O", 0.801, 0.191, 0.7001], ["Sc", 0.0782, 0.5292, 0.7104], ["O", 0.3384, 0.3737, 0.8497], ["O", 0.1797, 0.7753, 0.4621], ["Sc", 0.62, 0.6521, 0.2874], ["O", 0.2884, 0.6194, 0.6741], ["O", 0.7285, 0.2055, 0.2228], ["Zr", 0.3115, 0.7398, 0.6056], ["O", 0.4629, 0.7487, 0.561], ["O", 0.9411, 0.2218, 0.5202], ["O", 0.6992, 0.5218, 0.7996], ["O", 0.0247, 0.3217, 0.3511], ["Sc", 0.2219, 0.0082, 0.2741], ["O", 0.4968, 0.3909, 0.4883], ["O", 0.9338, 0.1313, 0.2719], ["Zr", 0.9857, 0.6334, 0.4488], ["Sc", 0.4876, 0.2167, 0.4388], ["Sc", 0.9124, 0.9507, 0.4222], ["Sc", 0.6229, 0.5004, 0.6653], ["O", 0.7557, 0.6939, 0.7017], ["O", 0.3151, 0.9104, 0.5749], ["Sc", 0.1094, 0.3566, 0.568], ["O", 0.4592, 0.6137, 0.7599], ["Zr", 0.3109, 0.8955, 0.402], ["O", 0.8098, 0.5595, 0.6203], ["O", 0.3635, 0.8084, 0.8323], ["Sc", 0.4223, 0.4447, 0.5612], ["O", 0.6195, 0.9974, 0.3051], ["O", 0.7339, 0.8247, 0.2391], ["Sc", 0.0738, 0.1688, 0.3326], ["O", 0.1559, 0.4983, 0.8605], ["O", 0.7301, 0.7919, 0.4578], ["O", 0.7765, 0.6292, 0.3086], ["O", 0.2647, 0.688, 0.3619], ["O", 0.4941, 0.8809, 0.4215], ["O", 0.0268, 0.8285, 0.7258], ["O", 0.8964, 0.4923, 0.7494], ["Zr", 0.0831, 0.5237, 0.3449], ["Sc", 0.1719, 0.9188, 0.5252], ["O", 0.0974, 0.6941, 0.6475], ["Sc", 0.0426, 0.9947, 0.7692], ["O", 0.0084, 0.1569, 0.6172], ["Sc", 0.8958, 0.0294, 0.5552], ["Sc", 0.3299, 0.4704, 0.6915], ["O", 0.2578, 0.3557, 0.6204], ["O", 0.1617, 0.5688, 0.5622], ["Sc", 0.4391, 0.0013, 0.8168], ["Sc", 0.4303, 0.3243, 0.3349], ["O", 0.8144, 0.3732, 0.5593], ["Sc", 0.5651, 0.809, 0.4831], ["O", 0.4903, 0.5171, 0.354], ["Sc", 0.8297, 0.7441, 0.5145], ["O", 0.1111, 0.0716, 0.843], ["O", 0.9497, 0.7892, 0.4234], ["O", 0.4889, 0.288, 0.8086], ["Zr", 0.8928, 0.285, 0.2701], ["O", 0.5701, 0.1371, 0.7593], ["O", 0.7785, 0.5585, 0.4755], ["Sc", 0.3884, 0.7447, 0.7499], ["O", 0.6456, 0.7803, 0.3459], ["Sc", 0.755, 0.4449, 0.3262], ["O", 0.8419, 0.8181, 0.8052], ["O", 0.2439, 0.19, 0.2968], ["Zr", 0.5917, 0.5501, 0.435], ["O", 0.2708, 0.1328, 0.5512], ["O", 0.9572, 0.9563, 0.3391], ["O", 0.9317, 0.4757, 0.2828], ["Sc", 0.9411, 0.2577, 0.4314], ["O", 0.9809, 0.4064, 0.6396], ["O", 0.1869, 0.8947, 0.3426], ["Sc", 0.6032, 0.0207, 0.6946], ["O", 0.1394, 0.4536, 0.2665], ["O", 0.1813, 0.6815, 0.7613], ["Zr", 0.9845, 0.5579, 0.5865], ["O", 0.3882, 0.0344, 0.2441], ["O", 0.5657, 0.2098, 0.5165], ["Zr", 0.9856, 0.1992, 0.6988], ["O", 0.4475, 0.3912, 0.7186], ["O", 0.0394, 0.8484, 0.2506], ["O", 0.7519, 0.2542, 0.3322], ["Sc", 0.6481, 0.0681, 0.3862], ["O", 0.0158, 0.4703, 0.4325], ["Sc", 0.8827, 0.6643, 0.7739], ["O", 0.6586, 0.8855, 0.665], ["O", 0.3878, 0.0661, 0.8826], ["Sc", 0.4414, 0.127, 0.5845], ["Sc", 0.1717, 0.673, 0.8423], ["O", 0.6139, 0.3943, 0.3919], ["Sc", 0.5022, 0.4759, 0.7958], ["O", 0.4312, 0.6375, 0.2764], ["Sc", 0.1892, 0.1387, 0.6292], ["O", 0.0007, 0.9726, 0.5049], ["O", 0.3425, 0.1034, 0.6598], ["O", 0.6198, 0.1353, 0.6167], ["Sc", 0.6224, 0.755, 0.604], ["O", 0.478, 0.092, 0.372], ["O", 0.0642, 0.1591, 0.4213], ["O", 0.1249, 0.3817, 0.7276], ["O", 0.294, 0.0388, 0.7753], ["O", 0.1389, 0.1442, 0.7116], ["Sc", 0.707, 0.3545, 0.7765], ["O", 0.0031, 0.6986, 0.8459], ["Zr", 0.3068, 0.165, 0.8499], ["Sc", 0.7259, 0.1707, 0.5291], ["O", 0.8153, 0.0512, 0.3896], ["Sc", 0.6651, 0.42, 0.5379], ["O", 0.501, 0.5714, 0.6362], ["O", 0.3874, 0.8789, 0.6834], ["O", 0.7053, 0.9761, 0.5334], ["O", 0.526, 0.3566, 0.5996], ["O", 0.9686, 0.6122, 0.3651], ["O", 0.5753, 0.3254, 0.2836], ["Zr", 0.5722, 0.1398, 0.2749], ["O", 0.4647, 0.6271, 0.444], ["Sc", 0.7753, 0.9584, 0.3069], ["O", 0.5801, 0.9039, 0.7643], ["Sc", 0.7696, 0.3107, 0.6488], ["O", 0.3035, 0.0304, 0.4594], ["Sc", 0.4394, 0.2056, 0.7283], ["O", 0.6456, 0.3461, 0.6989], ["O", 0.8278, 0.8337, 0.5906], ["Sc", 0.4447, 0.6885, 0.365], ["Sc", 0.2135, 0.9008, 0.6847], ["O", 0.3403, 0.248, 0.4067], ["H", 0.1539, 0.5108, 0.2344], ["H", 0.6929, 0.8463, 0.2086], ["H", 0.971, 0.8427, 0.2254], ["H", 0.3416, 0.5657, 0.2662], ["H", 0.8427, 0.8389, 0.8443], ["H", 0.2734, 0.4045, 0.8548], ["H", 0.9715, 0.7171, 0.8802], ["H", 0.0843, 0.4223, 0.8797]]}, "structure_after_r2scan": {"lattice_angstrom": [[11.424, 0.0, 0.0], [-5.712, 9.894, 0.0], [0.0, 0.0, 23.9]], "sites_fractional": [["W", 0.2638, 0.727, 0.0518], ["Se", 0.9279, 0.3922, 0.9821], ["Se", 0.9279, 0.3917, 0.1221], ["W", 0.4283, 0.0595, 0.0516], ["Se", 0.0966, 0.725, 0.9819], ["Se", 0.0962, 0.7266, 0.1215], ["W", 0.2609, 0.2275, 0.0522], ["Se", 0.9281, 0.892, 0.9805], ["Se", 0.9283, 0.8933, 0.1204], ["W", 0.4282, 0.5588, 0.0517], ["Se", 0.0961, 0.2282, 0.9812], ["Se", 0.0933, 0.2255, 0.1217], ["W", 0.5949, 0.8929, 0.0507], ["Se", 0.2626, 0.5596, 0.9819], ["Se", 0.2623, 0.5598, 0.1218], ["W", 0.5955, 0.3927, 0.052], ["Se", 0.2607, 0.0615, 0.9827], ["Se", 0.2602, 0.0589, 0.1214], ["W", 0.762, 0.7257, 0.0509], ["Se", 0.4292, 0.3927, 0.9822], ["Se", 0.4288, 0.3931, 0.1222], ["W", 0.9289, 0.0596, 0.0504], ["Se", 0.5944, 0.7251, 0.9811], ["Se", 0.5949, 0.7262, 0.1203], ["W", 0.7611, 0.2254, 0.052], ["Se", 0.4284, 0.8937, 0.9813], ["Se", 0.4303, 0.8938, 0.1217], ["W", 0.9288, 0.5591, 0.0519], ["Se", 0.5952, 0.2261, 0.9818], ["Se", 0.5942, 0.2256, 0.1216], ["W", 0.0942, 0.8921, 0.0511], ["Se", 0.7622, 0.5583, 0.9816], ["Se", 0.7623, 0.5601, 0.1218], ["W", 0.0952, 0.3931, 0.0517], ["Se", 0.7616, 0.0602, 0.9809], ["Se", 0.7624, 0.0578, 0.1206], ["O", 0.97, 0.6979, 0.5386], ["O", 0.7376, 0.2147, 0.4474], ["O", 0.8572, 0.0065, 0.7431], ["Sc", 0.6752, 0.8157, 0.7436], ["Sc", 0.8989, 0.7589, 0.6469], ["O", 0.0849, 0.9108, 0.6206], ["Sc", 0.9479, 0.7765, 0.3362], ["O", 0.2143, 0.3397, 0.5168], ["O", 0.669, 0.5959, 0.5681], ["Sc", 0.1926, 0.1744, 0.4752], ["O", 0.7892, 0.1863, 0.6993], ["Sc", 0.0675, 0.5159, 0.7123], ["O", 0.3209, 0.3415, 0.8491], ["O", 0.1577, 0.77, 0.4654], ["Sc", 0.6145, 0.6406, 0.2915], ["O", 0.2783, 0.6056, 0.6787], ["O", 0.7208, 0.1804, 0.2242], ["Zr", 0.307, 0.7335, 0.6091], ["O", 0.4616, 0.7361, 0.5659], ["O", 0.9244, 0.2201, 0.5191], ["O", 0.689, 0.5147, 0.7977], ["O", 0.0206, 0.3205, 0.3507], ["Sc", 0.206, 0.9932, 0.2708], ["O", 0.4816, 0.3976, 0.4901], ["O", 0.9236, 0.1255, 0.2754], ["Zr", 0.9647, 0.6281, 0.4477], ["Sc", 0.4609, 0.2016, 0.4419], ["Sc", 0.9022, 0.9515, 0.4257], ["Sc", 0.6114, 0.4884, 0.6614], ["O", 0.7155, 0.6916, 0.6885], ["O", 0.3081, 0.9004, 0.5738], ["Sc", 0.0853, 0.3421, 0.5709], ["O", 0.4671, 0.6169, 0.7614], ["Zr", 0.2872, 0.8884, 0.4031], ["O", 0.8309, 0.5511, 0.6455], ["O", 0.3467, 0.7852, 0.8342], ["Sc", 0.377, 0.3818, 0.5677], ["O", 0.5815, 0.9531, 0.3162], ["O", 0.742, 0.8164, 0.2452], ["Sc", 0.0692, 0.1656, 0.3347], ["O", 0.1215, 0.4813, 0.8593], ["O", 0.7452, 0.8489, 0.4825], ["O", 0.7621, 0.6047, 0.317], ["O", 0.2664, 0.7, 0.3623], ["O", 0.4805, 0.889, 0.4277], ["O", 0.9993, 0.8122, 0.7254], ["O", 0.8919, 0.4747, 0.7617], ["Zr", 0.0815, 0.5273, 0.3464], ["Sc", 0.1545, 0.9038, 0.5284], ["O", 0.1074, 0.6921, 0.6487], ["Sc", 0.0053, 0.9726, 0.7705], ["O", 0.9785, 0.1354, 0.6162], ["Sc", 0.8634, 0.0163, 0.5492], ["Sc", 0.3124, 0.451, 0.692], ["O", 0.2221, 0.3264, 0.6266], ["O", 0.1551, 0.5619, 0.5654], ["Sc", 0.4446, 0.9818, 0.8147], ["Sc", 0.4112, 0.2892, 0.333], ["O", 0.803, 0.3839, 0.5608], ["Sc", 0.5527, 0.8201, 0.4911], ["O", 0.4783, 0.486, 0.3437], ["Sc", 0.8148, 0.7375, 0.5172], ["O", 0.1004, 0.0316, 0.8429], ["O", 0.9234, 0.7835, 0.4261], ["O", 0.4833, 0.277, 0.8076], ["Zr", 0.8891, 0.2809, 0.2711], ["O", 0.5668, 0.1306, 0.7595], ["O", 0.7477, 0.5573, 0.467], ["Sc", 0.3734, 0.7315, 0.7504], ["O", 0.66, 0.7692, 0.3521], ["Sc", 0.7252, 0.4127, 0.3274], ["O", 0.8167, 0.7943, 0.8031], ["O", 0.2292, 0.1735, 0.2934], ["Zr", 0.5606, 0.5234, 0.4235], ["O", 0.2755, 0.1549, 0.5575], ["O", 0.9472, 0.9568, 0.342], ["O", 0.9118, 0.463, 0.2944], ["Sc", 0.9298, 0.256, 0.4305], ["O", 0.9725, 0.3967, 0.64], ["O", 0.1733, 0.9046, 0.3443], ["Sc", 0.595, 0.0167, 0.6942], ["O", 0.122, 0.455, 0.2639], ["O", 0.166, 0.6794, 0.7601], ["Zr", 0.9817, 0.5565, 0.5904], ["O", 0.3749, 0.0124, 0.2439], ["O", 0.5488, 0.2029, 0.5162], ["Zr", 0.9654, 0.1828, 0.6979], ["O", 0.4319, 0.3772, 0.7202], ["O", 0.0177, 0.8368, 0.2514], ["O", 0.7338, 0.226, 0.3306], ["Sc", 0.6345, 0.0705, 0.3916], ["O", 0.9967, 0.4674, 0.4297], ["Sc", 0.8794, 0.6465, 0.7769], ["O", 0.62, 0.8614, 0.6697], ["O", 0.3976, 0.0551, 0.8795], ["Sc", 0.4321, 0.1191, 0.5869], ["Sc", 0.1547, 0.6632, 0.842], ["O", 0.5902, 0.3623, 0.3917], ["Sc", 0.4901, 0.461, 0.7967], ["O", 0.4436, 0.6633, 0.2811], ["Sc", 0.1593, 0.1114, 0.6303], ["O", 0.0156, 0.9861, 0.5065], ["O", 0.3219, 0.0876, 0.6618], ["O", 0.6065, 0.1365, 0.6213], ["Sc", 0.6127, 0.7287, 0.6142], ["O", 0.4552, 0.0832, 0.3736], ["O", 0.0471, 0.1557, 0.4219], ["O", 0.1066, 0.3652, 0.7307], ["O", 0.2957, 0.0201, 0.774], ["O", 0.1094, 0.1163, 0.7127], ["Sc", 0.6928, 0.3402, 0.7807], ["O", 0.0005, 0.711, 0.8475], ["Zr", 0.299, 0.1355, 0.8459], ["Sc", 0.7179, 0.1825, 0.529], ["O", 0.7978, 0.0464, 0.3923], ["Sc", 0.6497, 0.4204, 0.5339], ["O", 0.4649, 0.5337, 0.6324], ["O", 0.3753, 0.8697, 0.6852], ["O", 0.6766, 0.9934, 0.5383], ["O", 0.5223, 0.3365, 0.6023], ["O", 0.0022, 0.6466, 0.3663], ["O", 0.5596, 0.2927, 0.2816], ["Zr", 0.5592, 0.1096, 0.2742], ["O", 0.4893, 0.6514, 0.4379], ["Sc", 0.7676, 0.9526, 0.3116], ["O", 0.5588, 0.8986, 0.769], ["Sc", 0.7592, 0.3141, 0.6502], ["O", 0.2799, 0.0258, 0.4635], ["Sc", 0.4346, 0.1949, 0.7266], ["O", 0.6365, 0.3424, 0.7031], ["O", 0.819, 0.8431, 0.592], ["Sc", 0.467, 0.7484, 0.3627], ["Sc", 0.2004, 0.8855, 0.6898], ["O", 0.321, 0.2446, 0.4079], ["H", 0.1408, 0.5154, 0.2326], ["H", 0.7244, 0.8387, 0.2085], ["H", 0.9439, 0.8365, 0.2314], ["H", 0.3535, 0.5905, 0.2729], ["H", 0.8009, 0.7922, 0.8428], ["H", 0.2528, 0.3659, 0.8575], ["H", 0.0196, 0.7976, 0.8625], ["H", 0.0572, 0.3992, 0.8411]]}, "definitions": "The barrier for holes is the channel's valence edge less the insulator's, and that for electrons is the insulator's conduction edge less the channel's. By our own rule, the glass's valence edge passes over one filled level for every 20 anions, which in oxides usually puts it 0.2 to 0.7 eV under the highest, and with nitrogen can put it further. Its conduction edge passes over up to as many empty levels that are spread over fewer than ten atoms.", "run_times": ["r²SCAN and HSE06 on the channel in our DFT code, 2 runs (3 to 12 atoms): 24 to 45 s each on 16 vCPUs (AMD EPYC, Intel Xeon).", "melt, quench and vibrations of the glass with PET-MAD, 6 runs (104 atoms): 4,457 to 4,699 s each on 4 vCPUs (AMD EPYC).", "r²SCAN relaxation of the glass in our DFT code, 6 runs (104 atoms): 127 to 470 s each on 16 vCPUs (AMD EPYC, Intel Xeon).", "levels of the glass in our DFT code, once with HSE06 and twice with dielectric-dependent PBE0, 6 runs (104 atoms): 220 to 714 s each on 16 vCPUs (AMD EPYC, Intel Xeon).", "melt and quench of the film with PET-MAD, 16 runs (142 atoms): 1,875 to 2,496 s each on 4 vCPUs (AMD EPYC).", "relaxation of the sheet on the film with PET-MAD and D3, 16 runs (178 atoms): 267 to 753 s each on 4 vCPUs (AMD EPYC, Intel Xeon).", "r²SCAN+rVV10 relaxation of the stack in our DFT code, 16 runs (178 atoms): 90 to 401 s each on 16 vCPUs (AMD EPYC, Intel Xeon)."]}